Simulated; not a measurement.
{"fragment": "CH2", "formula": "CH2", "covered_by": "CH3*, 6 in the cell, or 5.2 a nm²", "face": "NiSi₂(111)", "about": "Part of a network of reactions for the thermal atomic layer deposition of NiSi2 on itself. The slab was cut from the crystal at rev-vdW-DF2's lattice (a = 5.437 Å), and is 10.9 Å thick, with its lowest 50% of atoms held and Si outermost. In rev-vdW-DF2 it had the lowest surface energy of 18 endings of 9 low-index faces that aren't polar, each in its smallest cell, at chemical potentials midway between those of the film's equilibria with its two neighbouring solids. In rev-vdW-DF2's tests of this slab with Cl, CO and an adatom, a finer k-mesh than the energies' moved an energy of adsorption by up to 0.02 eV (2.5%), a wider cell (where the site was the same) by 0.009 eV (1.1%), and more held layers by 0.01 eV (1.2%), where the percentages are of those energies' mean size.", "method": "Plane-wave PAW DFT in our DFT code. rev-vdW-DF2 made the structures and vibrations, from starts that learned potentials proposed, and r²SCAN+rVV10, optB88-vdW and RPBE are single points on those structures. optB88-vdW is close kin to rev-vdW-DF2, so their agreement shows little. RPBE has no dispersion, so it binds large fragments too weakly, to the slab and to each other. A star marks what is adsorbed. Energies are electronic, with no zero-point energy unless they say so. PET-MAD ran with D3 dispersion. The slab is Ni36Si72, with its lowest 54 atoms held, in a cell of 1.15 nm² by 27.5 Å, with a dipole correction. Its k-mesh is 2×2 shifted for structures and 3×3 shifted for energies, which are extrapolated from a Gaussian smearing of 0.2 eV. Each energy had a search for lower electronic states. rev-vdW-DF2's also tested for a magnet, and the other methods have spin only where it found one. In a bond or a structure the slab's atoms are marked (s) and the layer's (l), and z is from the slab's highest atom under the layer alone. Atoms count as bonded within 1.22 times the sum of their covalent radii plus 0.1 Å, and hollows of different stacking aren't told apart. Wavenumbers are with the slab held still, so by the reduced mass the stretch of a bond to one of its atoms is too low, by up to about half where that atom is much the lighter. The layer is held still too, so the stretch of a heavy atom's bond to one of its light atoms can be several times too low. The layer's copies are spectators, and whatever the equation names is added to them. Every structure has that same count, which stay whole on the slab but are arranged anew, and its energy is taken against the layer alone, as its own search arranged it, which needn't be the lowest way. What is added can squeeze the spectators into the rest of a small cell, which can cost more than on a wide face at this coverage. Only a metal atom that is added, bare or in a complex, may bond to spectators, and not if one of its ligands is their like. Any other bond to one counts as another species, and so as another step. Whether such a layer would form, or last at a process's temperature, isn't tested here.", "the_layer_alone_in_rev-vdW-DF2": {"copies_by_their_bonds": {"C to 1 Si": 6}}, "known_errors": ["Against 9 binding energies of H, O and small molecules on Ru, Rh and Ir, derived from measurements, the mean absolute error was 0.33 eV (29% of the mean size) in rev-vdW-DF2, 0.49 (43%) in r²SCAN+rVV10, 0.33 (29%) in optB88-vdW and 0.29 (25%) in RPBE. In rev-vdW-DF2, all of them were too strong. RPBE's error is mostly that of NH₃ and two alkanes, which it binds too weakly or not at all. In rev-vdW-DF2, 7 differences between them of over 0.2 eV (0.61 on average) were 25% off, and 100% had the right sign. So rev-vdW-DF2 missed our pass mark (0.2 eV and 25%, with differences under 50% off and 85% right in sign). Trends between faces are barely tested. No measured case had a halogen, a precursor or a large ligand, or was on Mo or a compound.", "That check is of clean faces. Among spectators only two values were checked, water's binding among O on Ru and CO's barrier to burning among O on Rh (with 0.44 of a layer, against the measured 0.5), and the mean absolute error was 0.18 eV (20% of the mean size) in rev-vdW-DF2, 0.33 (37%) in r²SCAN+rVV10, 0.18 (21%) in optB88-vdW and 0.27 (30%) in RPBE. These are too few for a pass.", "A lower arrangement may exist. A fragment that is no step's reactant has seldom had such a start.", "Of 161 random states and tops on covered faces, a search twice as long from another seed found one lower by over 0.1 eV for 29 (18%), by 1.12 eV at most, and only a higher one for 25. It found one for 1 of the 2 that had none.", "In 14 random cases with no spin in the narrower cells, VASP's r²SCAN+rVV10 gave the saddles' heights over their two ends within 0.008 eV of this program's on average (1.0% of their mean size), and 0.04 eV at worst."], "search": "The learned potential PET-MAD relaxed 65 starts, and then 32 changes to the lowest. Some were set aside, as a spectator broke up (8 starts). Another learned potential relaxed the lowest again. DFT relaxed 4 of the proposed structures.", "reaction": "CH4(g) → CH2* + H2(g)", "its_energy_eV": {"covered": {"rev-vdW-DF2": 1.12, "r²SCAN+rVV10": 1.12, "optB88-vdW": 1.12, "RPBE": 1.68, "range": "0.56 eV, 44% of their mean size (0.00 eV without RPBE)", "signs": "agree"}, "clean": {"rev-vdW-DF2": 1.07, "r²SCAN+rVV10": 1.13, "optB88-vdW": 1.05, "RPBE": 1.46}}, "rise_from_the_clean_face_eV": {"rev-vdW-DF2": 0.06, "r²SCAN+rVV10": -0.01, "optB88-vdW": 0.07, "RPBE": 0.23, "range": "0.24 eV, of values near zero (0.08 eV without RPBE)", "signs": "too near zero to tell"}, "in_rev-vdW-DF2": {"bonded": "C to 1 Ni and 1 Si", "bonded_on_the_clean_face": "C to 1 Ni and 1 Si", "bonds_to_the_slab_Å": {"C1–Si(s)": [1.83], "C1–Ni(s)": [2.1]}, "own_bonds_Å": {"C1–H2": 1.1, "C1–H3": 1.09}, "bader_charge_e": -0.91, "bader_charges_e": {"C1": -0.95, "H2": 0.02, "H3": 0.03}, "work_function_eV": {"the_layer_alone": 4.17, "with_it": 4.07}, "wavenumbers_cm-1": "178 330 625 657 736 812 1340 2996 3087", "to_the_nearest_spectators_Å": ["H2–H(l) 2.26", "H3–H(l) 2.36", "H3–C(l) 2.52"], "structure_Å": "C1 0.00 0.00 1.20; H2 0.60 -0.74 1.73; H3 -0.24 0.85 1.84; Ni(s) 0.79 0.57 -0.66; Si(s) -1.24 -0.63 0.01; H(l) 0.95 -2.91 2.28; H(l) -2.35 1.86 2.21; C(l) 0.85 3.12 1.91"}, "run_times": ["a search for a fragment's layers with the learned potential PET-MAD (180 atoms): 7,710 s on 16 vCPUs (AMD EPYC).", "anneals by molecular dynamics, and relaxations with a learned potential, and not DFT (132 atoms): 97 s on one shared H100.", "relaxations with a learned potential, and not DFT, 2 runs (132 to 135 atoms): 1 s each on one shared H100.", "rev-vdW-DF2 relaxation of a slab in our DFT code, 7 runs (132 to 135 atoms): 87 to 283 s each on 16 vCPUs (AMD EPYC, Intel Xeon).", "rev-vdW-DF2 single point on a slab in our DFT code, with a search for lower electronic states, 3 runs (132 to 135 atoms): 97 to 458 s each on 16 vCPUs (AMD EPYC, Intel Xeon).", "a search for a fragment's poses with the learned potential PET-MAD (111 atoms): 145 s on 16 vCPUs (AMD EPYC).", "a search for a fragment's poses among spectators with the learned potential PET-MAD (135 atoms): 640 s on 16 vCPUs (Intel Xeon).", "r²SCAN+rVV10 single point on a slab in our DFT code, with a search for lower electronic states, 2 runs (132 to 135 atoms): 198 to 200 s each on 16 vCPUs (AMD EPYC).", "optB88-vdW single point on a slab in our DFT code, with a search for lower electronic states, 2 runs (132 to 135 atoms): 53 to 85 s each on 16 vCPUs (AMD EPYC).", "RPBE single point on a slab in our DFT code, with a search for lower electronic states, 2 runs (132 to 135 atoms): 47 to 65 s each on 16 vCPUs (AMD EPYC).", "rev-vdW-DF2 force constants of an adsorbate by finite differences in our DFT code (135 atoms): 829 s on 16 vCPUs (Intel Xeon)."]}